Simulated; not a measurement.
{"formula": "Ag2HgICl3", "space_group": "Cm", "property": "electric field gradients and quadrupole couplings", "method": {"name": "r²SCAN+rVV10", "program": "dft", "known_error": "These runs use's own PAW data, which differ from the ground state's."}, "notes": ["The gradients are for atoms at rest. Vzz is the tensor's principal value of largest size. A coupling is the size of eQVzz/h, for the isotope's tabulated quadrupole moment Q (Stone, IAEA, INDC(NDS)-0833, 2021). A site's number counts its element's sites in the structure's order.", "Spin–orbit coupling is left out, which can move the gradients at and beside Hg and I. In our tests it moved some heavy elements' by next to nothing, and Bi's in Bi₂Se₃ by over half.", "We haven't compared a gradient at Hg with measurement, so the known error doesn't cover it.", "The remaining notes are on the crystal's structure and ground state.", "r²SCAN+rVV10 puts Cu's and Ag's filled d levels too high, so such a compound's gap is typically 1 to 2 eV too narrow, and can close."], "values": {"sites": {"Ag1": {"Vzz_1e21_V_per_m2": -6.55, "asymmetry": 0.03}, "Ag2": {"Vzz_1e21_V_per_m2": 3.29, "asymmetry": 0.49}, "Hg": {"Vzz_1e21_V_per_m2": -35.9, "asymmetry": 0.03, "Vzz_axis": "along its bonds to Cl and I", "isotope": "201Hg", "quadrupole_coupling_size_MHz": 336, "highest_NQR_line_MHz": 168}, "I": {"Vzz_1e21_V_per_m2": 55.1, "asymmetry": 0.45, "isotope": "127I", "quadrupole_coupling_size_MHz": 917, "highest_NQR_line_MHz": 265}, "Cl1": {"Vzz_1e21_V_per_m2": 6.01, "asymmetry": 0.23, "isotope": "35Cl", "quadrupole_coupling_size_MHz": 11.9, "highest_NQR_line_MHz": 5.99}, "Cl2": {"Vzz_1e21_V_per_m2": 15.2, "asymmetry": 0.39, "isotope": "35Cl", "quadrupole_coupling_size_MHz": 30.1, "highest_NQR_line_MHz": 15.4}, "Cl3": {"Vzz_1e21_V_per_m2": -5.36, "asymmetry": 0.48, "isotope": "35Cl", "quadrupole_coupling_size_MHz": 10.6, "highest_NQR_line_MHz": 5.49}}}, "structure": {"cell": {"a": 13.54, "b": 4.215, "c": 6.785, "beta": 112.15}, "sites": [["Ag", "2a", 0, 0, 0], ["Ag", "2a", 0.2536, 0, 0.2186], ["Hg", "2a", 0.523, 0, 0.5308], ["I", "2a", 0.3707, 0, 0.695], ["Cl", "2a", 0.1386, 0, 0.8088], ["Cl", "2a", 0.6215, 0, 0.2941], ["Cl", "2a", 0.8784, 0, 0.2159]], "relaxed_in": "r²SCAN+rVV10", "starting_structure": "a calculated one from the Open Quantum Materials Database"}, "ground_state": {"method": "r²SCAN+rVV10", "program": "dft", "energy_above_hull_meV_per_atom": 23, "magnetic_order": "none"}, "notes_on_the_results": {"notes": ["The remaining notes are on the crystal's structure and ground state.", "The crystal's relaxation began in space group P1 with 7 atoms in the primitive cell, and ended within 0.03 Å of the higher symmetry of space group Cm."]}, "run_times": {"this_property": ["r²SCAN+rVV10 single point with electric field gradients (7 atoms, 240 k-points): 38 s on 4 vCPUs (Intel Xeon)."]}}